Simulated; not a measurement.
{"formula": "Li8Sb2S", "space_group": "Immm", "property": "relaxed structure and formation energy", "method": {"name": "r²SCAN", "program": "dft", "known_error": "On compounds other than oxides and halides in our tests, it missed measured formation enthalpies by 0.06 eV per atom and volumes by 1.6% on average. Its competing phases and elements may have used any of our builds. Put on one zero, their energies agreed within 0.13 meV per atom in nine of ten, but about one magnetic run in fifty ended in another state."}, "notes": ["A learned potential took the relaxation's first steps, and DFT finished it. No distortion of lower symmetry was looked for, except any that an order of spins or orbitals brings, so the crystal may be unstable against one.", "The values with spin–orbit coupling rest on a further run, with no atom moved. All the others leave it out.", "The hull is built from a list of measured and predicted phases of these elements, in the same method. Most of those were relaxed by a learned potential and then loosely by DFT, which in a few left the potential's cell as it was.", "A label such as Li1 counts that element's sites, in the structure's order.", "The formation energy is relative to bcc Li, rhombohedral Sb and orthorhombic S₈."], "caution": "Some of these results are doubtful; see the notes after them.", "structure": {"cell": {"a": 4.619, "b": 5.983, "c": 14.077}, "sites": [["Li", "4g", 0, 0.2463, 0], ["Li", "4i", 0, 0, 0.2082], ["Li", "8l", 0, 0.2527, 0.3651], ["Sb", "4j", 0.5, 0, 0.3285], ["S", "2b", 0, 0.5, 0.5]], "relaxed_in": "r²SCAN", "before_relaxation": {"source": "a calculated one from the Alexandria database", "space_group": "Immm", "cell": {"a": 4.636, "b": 6.004, "c": 14.073}, "sites": [["Li", "4g", 0, 0.2445, 0], ["Li", "4i", 0, 0, 0.2058], ["Li", "8l", 0, 0.2536, 0.3641], ["Sb", "4j", 0.5, 0, 0.3275], ["S", "2b", 0, 0.5, 0.5]]}}, "values": {"formation_energy_eV_per_atom": -0.901, "energy_above_hull_meV_per_atom": 51, "cohesive_energy_eV_per_atom": 2.78, "band_gap_eV": 1.04, "gap_is_direct": true, "least_direct_gap_eV": 1.04, "density_g_per_cm3": 2.83, "volume_Å3_per_atom": 17.68, "magnetic_order": "none", "formation_energy_with_spin_orbit_eV_per_atom": -0.9, "band_gap_with_spin_orbit_eV": 0.97, "least_direct_gap_with_spin_orbit_eV": 1.0, "dimensions_of_bonding": 3, "is_polar": false, "nearest_neighbours_Å": {"Li–S": 2.41, "Li–Li": 2.68, "Li–Sb": 2.81}, "neighbours": {"Li1": "2 S at 2.74 Å, 2 Sb at 2.85 Å and 8 Li at 2.95 to 3.28 Å", "Li2": "8 Li (2 at 2.68, 4 at 2.93 and 2 at 3.28 Å) and 4 Sb (2 at 2.86 and 2 at 3.04 Å)", "Li3": "1 S at 2.41 Å, 7 Li at 2.68 to 3.02 Å and 3 Sb (2 at 2.81 and 1 at 3.10 Å)", "Sb": "12 Li at 2.81 to 3.10 Å [anticuboctahedron]", "S": "8 Li (4 at 2.41 and 4 at 2.74 Å) [SLi₈ cube]"}, "lowest_mixture_of_other_formulas": [{"formula": "Li3Sb", "space_group": "P6_3/mmc", "share_of_atoms": 0.727, "formation_energy_eV_per_atom": -0.742, "structure_is_from": "the Materials Project"}, {"formula": "Li2S", "space_group": "Fm-3m", "share_of_atoms": 0.273, "formation_energy_eV_per_atom": -1.511, "structure_is_from": "the Materials Project"}], "energy_above_that_mixture_meV_per_atom": 51}, "notes_on_the_results": {"notes": ["Learned potentials relaxed some other structures of this formula and put them higher, and DFT didn't calculate them, so one may still be lower. The nearest is in space group C2/c, and is estimated to lie about 25 meV per atom higher.", "The relaxed crystal is itself among the listed phases, one from Alexandria.", "No moments survive from a start with parallel spins.", "The band gap is direct, at the zone-boundary point k = (0, 0, 1). Here k is in the reciprocal axes of the conventional cell.", "Without spin–orbit coupling, a narrow gap in r²SCAN of a compound of Sb, Te, Hg or Tl can be too wide as well as too narrow."]}, "run_times": {"relaxation_and_ground_state": ["The learned potential PET-MAD, first guess at the structure, which DFT may not use (11 atoms): 10 s on 4 vCPUs (AMD EPYC).", "r²SCAN single point, 3 runs (11 atoms): from 5 s (36 k-points) to 11 s (48 k-points, spin-polarised) on 4 vCPUs (Intel Xeon), summing to 26 s.", "r²SCAN relaxation (11 atoms, 48 k-points, 4 steps): 16 s on 4 vCPUs (Intel Xeon).", "r²SCAN single point with band energies, 3 runs (11 atoms, 48 k-points): from 6 s (bands at 24 k-points) to 12 s (bands at 78 k-points) on 4 vCPUs (Intel Xeon), summing to 25 s.", "r²SCAN+SOC single point with band energies (11 atoms, 36 k-points, bands at 7 k-points): 11 s on 4 vCPUs (Intel Xeon).", "Together these used 5.9 vCPU-minutes."]}}